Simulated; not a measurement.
{"material": "Sn(100) on LaInO₃(010) (orthorhombic perovskite structure)", "family": "metal films on oxides and halides", "design": {"metal": "Sn(100)", "substrate": "LaInO3(010)"}, "interface": "Sn(100) on LaInO₃(010) (orthorhombic perovskite structure)", "metal_structure": "β-tin", "model": "A clean film on a clean face, at 0 K. It is strained to a common cell with at least six of its atoms to a layer, and never to a smaller one or a multiple of that, even where the two lattices match, so it usually meets the face at many different sites. The work of adhesion is the work to part them, or twice the metal's surface energy if that is less. The contact angle follows from it by the Young–Dupré equation.", "method": "r²SCAN+rVV10 with PAW at 450 eV, in the DFT code. The learned potential PET-MAD searched for the face's reconstruction and the film's placing, and DFT relaxed the lowest that it found, with the ceramic's lower half held and the film's outer layers rigid. There is no dipole correction. The ceramic's surface energy is that of the lowest reconstruction that PET-MAD found in short searches of the face's smallest cell and of larger ones, by r²SCAN+rVV10, with its own PAW datasets and a smooth cutoff centred on 540 eV. It was relaxed on the slab's top, and the underside's share was taken off, so that the value is for a slab with it on both faces. A longer search might lower it. Each material's crystal, the ceramic's surface energy, the metal's and an insulator's band edges were calculated once beforehand, and aren't among this design's timed runs. The crystals and edges are from the DFT code, and a surface energy whose method isn't given above is from the DFT code.", "check_against_measurements": {"summary": "The work of adhesion was compared with published wetting, mostly read at second hand (Harding 1970, Ogino 1973, Li 1992, Gladkikh 2015, and others). Nearly all is of liquid drops, whose works were divided by 0.78, the median ratio of the liquids' measured tensions to the calculated surface energies. On 46 pairs, changes were 0.73 J/m² off, against 0.84 for predicting none, but changes of substrate alone were no better than predicting none, and Fe, Co and Ni on silica came out about 1 J/m² too low. So the least change is supported only for a change of metal. A single contact angle, fitted to all pairs, does better, at 0.60. Pairs that reacted in the laboratory were left out, though some are allowed here, such as Ti on MgO. The angle was not scored, and the height and the barrier are unchecked. Three pairs that were found later, on Y₂O₃ and BaTiO₃, were missed by 0.4 to 0.6 J/m², and leave those figures nearly as they are. Only 16 of the listed crystals were compared, so the rest are unchecked, as are films of Sb, Bi and compounds.", "properties": {"work of adhesion": {"bar": "missed, with an error in a change of 0.73 J/m² where at most 0.45 was allowed, and 73% of signs right where 80% were needed", "least_change_taken_as_resolved": "0.8 J/m²"}}, "failed": {"a work of adhesion's change between two substrates": "an error in a change of 0.68 J/m², against a bar of 0.45 and 0.60 for predicting no change"}}, "warnings": ["This face is polar, so half of its outermost plane was moved to the slab's other side. A real one may be compensated otherwise."], "caution": "Some of these results are doubtful; see the notes after them.", "work_of_adhesion_J_per_m2": null, "work_to_part_J_per_m2": null, "work_to_part_before_sides_relax_J_per_m2": null, "work_to_part_by_PET_MAD_J_per_m2": null, "given_back_as_sides_relax_J_per_m2": null, "contact_angle_degrees": null, "metal_surface_energy_J_per_m2": 0.59, "ceramic_surface_energy_mean_of_both_faces_J_per_m2": 1.62, "first_layer_above_highest_ceramic_atom_angstrom": 1.94, "first_layer_to_nearest_ceramic_atom": {"Sn–In": {"least_angstrom": 2.79, "mean_angstrom": 3.25, "film_atoms": 14, "film_atoms_near_the_least": 7, "near_means_within_angstrom": 0.35}, "Sn–O": {"least_angstrom": 2.07, "mean_angstrom": 2.93, "film_atoms": 14, "film_atoms_near_the_least": 7, "near_means_within_angstrom": 0.35}, "Sn–La": {"least_angstrom": 3.58, "mean_angstrom": 4.37, "film_atoms": 14, "film_atoms_near_the_least": 4, "near_means_within_angstrom": 0.35}}, "in_the_top_angstrom_of_a_cell_of_the_bare_face": "1 In and 2 O, for the reconstruction under the film", "area_angstrom2": 135.7, "film_principal_strains": [0.0356, 0.0114], "angle_as_laid_between_film_shortest_in_plane_bond_and_face_shortest_repeat_degrees": 74.6, "k_mesh": [4, 1, 1], "electron_barrier_with_HSE06_edges_eV": 1.65, "ceramic_HSE06_gap_on_its_mesh_eV": 4.39, "barrier_range_over_the_middle_atoms_eV": 0.52, "barrier_definition": "The bulk's HSE06 conduction edge, lined up on the electrostatic potential at the slab's middle atoms, less the slab's r²SCAN+rVV10 Fermi level. The range is the span of those atoms' line-ups. That span is between single sites of a thin, relaxed slab, and isn't the mean's error. In 173 test designs the innermost atoms alone moved the mean by at most about 0.25 eV.", "bulk_HSE06_and_r2SCAN_edges_seconds_on_16_CPUs": 162, "crystals": ["LaInO₃ is indexed in Pnma, with a = 5.934 Å, b = 8.219 Å, c = 5.718 Å, as DFT relaxed it. It started from the Crystallography Open Database's entry 2013696, which PET-MAD relaxed first."], "structure_relaxed_by_PET_MAD": {"cell_angstrom": [[0.0, 5.934, 0.0], [-22.871, 0.0, 0.0], [0.0, 0.0, 30.446]], "elements": ["In", "In", "In", "In", "O", "O", "O", "O", "O", "O", "O", "O", "La", "La", "La", "La", "La", "La", "La", "La", "O", "O", "O", "O", "O", "O", "O", "O", "O", "O", "O", "O", "O", "O", "O", "O", "In", "In", "In", "In", "In", "In", "In", "In", "O", "O", "O", "O", "O", "O", "O", "O", "La", "La", "La", "La", "La", "La", "La", "La", "O", "O", "O", "O", "O", "O", "O", "O", "O", "O", "O", "O", "O", "O", "O", "O", "In", "In", "In", "In", "Sn", "Sn", "Sn", "Sn", "Sn", "Sn", "Sn", "Sn", "Sn", "Sn", "Sn", "Sn", "Sn", "Sn", "Sn", "Sn", "Sn", "Sn", "Sn", "Sn", "Sn", "Sn", "Sn", "Sn", "Sn", "Sn", "Sn", "Sn", "Sn", "Sn", "Sn", "Sn", "Sn", "Sn", "Sn", "Sn", "Sn", "Sn", "Sn", "Sn", "Sn", "Sn", "Sn", "Sn", "Sn", "Sn", "Sn", "Sn", "Sn", "Sn", "Sn", "Sn", "Sn", "Sn", "Sn", "Sn"], "positions_angstrom": [[-13.618, 3.73, 5.789], [-7.9, 3.73, 5.789], [-2.183, 3.73, 5.789], [-19.336, 3.73, 5.789], [-14.033, 2.696, 7.614], [-8.315, 2.696, 7.614], [-2.597, 2.696, 7.614], [-19.75, 2.696, 7.614], [-15.114, 4.928, 6.156], [-9.397, 4.928, 6.156], [-3.679, 4.928, 6.156], [-20.832, 4.928, 6.156], [-14.24, 0.349, 7.884], [-8.523, 0.349, 7.884], [-2.805, 0.349, 7.884], [-19.958, 0.349, 7.884], [-16.669, 3.444, 7.538], [-10.951, 3.444, 7.538], [-5.233, 3.444, 7.538], [-22.386, 3.444, 7.538], [-11.9, 2.926, 5.5], [-6.182, 2.926, 5.5], [-0.464, 2.926, 5.5], [-17.617, 2.926, 5.5], [-12.118, 5.474, 7.747], [-6.4, 5.474, 7.747], [-0.682, 5.474, 7.747], [-17.835, 5.474, 7.747], [-15.413, 4.758, 9.297], [-9.696, 4.758, 9.297], [-3.978, 4.758, 9.297], [-21.131, 4.758, 9.297], [-16.034, 1.79, 9.297], [-10.316, 1.79, 9.297], [-4.599, 1.79, 9.297], [-21.752, 1.79, 9.297], [-14.269, 2.973, 9.797], [-8.603, 2.952, 9.829], [-2.88, 2.963, 9.873], [-20.031, 2.97, 9.852], [-17.135, -0.017, 9.765], [-11.427, 0.0, 9.752], [-5.693, -0.016, 9.774], [0.026, -0.018, 9.788], [-13.2, 1.148, 10.222], [-7.46, 1.152, 10.239], [-1.738, 1.152, 10.335], [-18.895, 1.155, 10.27], [-12.584, 4.176, 10.38], [-6.894, 4.172, 10.402], [-1.169, 4.187, 10.486], [-18.318, 4.18, 10.4], [-14.118, 5.52, 11.87], [-8.508, 5.494, 11.81], [-2.664, 5.485, 11.988], [-19.71, 5.513, 11.958], [-11.574, 2.663, 11.887], [-5.851, 2.638, 11.854], [-0.037, 2.615, 11.88], [-17.107, 2.632, 11.745], [-14.927, 3.279, 11.818], [-9.382, 3.296, 11.808], [-3.645, 3.334, 11.861], [-20.741, 3.371, 11.852], [-16.443, 0.212, 11.871], [-10.802, 0.275, 11.822], [-4.972, 0.271, 11.876], [-22.046, 0.289, 11.857], [-12.513, 4.279, 13.53], [-6.912, 4.17, 13.483], [-0.844, 4.053, 13.623], [-18.108, 4.197, 13.472], [-12.989, 1.151, 13.481], [-7.365, 1.098, 13.344], [-1.485, 0.936, 13.648], [-18.467, 1.331, 13.488], [-16.879, 5.88, 14.036], [-11.192, 5.925, 13.927], [-5.651, 5.845, 13.852], [0.377, 5.789, 13.876], [-5.102, 3.594, 16.75], [-7.832, 3.932, 15.392], [-10.833, 3.43, 16.415], [-13.537, 4.041, 15.379], [-18.629, 2.801, 14.963], [-21.341, 3.394, 16.485], [-24.218, 3.756, 15.673], [-4.702, 0.654, 16.362], [-8.563, 1.009, 15.092], [-11.42, 0.5, 16.925], [-14.248, 1.114, 15.171], [-17.83, -0.393, 17.005], [-20.927, 0.411, 16.232], [-24.742, 0.864, 15.756], [-2.895, 0.618, 19.21], [-6.167, 0.615, 19.126], [-9.185, 0.608, 19.089], [-13.037, 0.676, 19.301], [-15.986, 0.732, 19.087], [-19.544, 0.643, 19.342], [-22.632, 0.61, 18.818], [-3.322, 3.587, 19.182], [-6.967, 3.59, 19.107], [-9.972, 3.58, 19.177], [-13.505, 3.644, 19.066], [-16.599, 3.619, 19.133], [-19.745, 3.579, 19.051], [-23.145, 3.586, 19.126], [-4.432, 3.604, 22.012], [-7.699, 3.604, 22.012], [-10.966, 3.604, 22.012], [-14.233, 3.604, 22.012], [-17.5, 3.604, 22.012], [-20.768, 3.604, 22.012], [-24.035, 3.604, 22.012], [-5.248, 0.637, 22.012], [-8.516, 0.637, 22.012], [-11.783, 0.637, 22.012], [-15.05, 0.637, 22.012], [-18.317, 0.637, 22.012], [-21.585, 0.637, 22.012], [-24.852, 0.637, 22.012], [-2.798, 0.637, 24.946], [-6.065, 0.637, 24.946], [-9.332, 0.637, 24.946], [-12.6, 0.637, 24.946], [-15.867, 0.637, 24.946], [-19.134, 0.637, 24.946], [-22.401, 0.637, 24.946], [-3.615, 3.605, 24.946], [-6.882, 3.605, 24.946], [-10.149, 3.605, 24.946], [-13.416, 3.605, 24.946], [-16.684, 3.605, 24.946], [-19.951, 3.605, 24.946], [-23.218, 3.605, 24.946]]}, "structure_relaxed_by_DFT": {"cell_angstrom": [[0.0, 5.934, 0.0], [-22.871, 0.0, 0.0], [0.0, 0.0, 30.446]], "elements": ["In", "In", "In", "In", "O", "O", "O", "O", "O", "O", "O", "O", "La", "La", "La", "La", "La", "La", "La", "La", "O", "O", "O", "O", "O", "O", "O", "O", "O", "O", "O", "O", "O", "O", "O", "O", "In", "In", "In", "In", "In", "In", "In", "In", "O", "O", "O", "O", "O", "O", "O", "O", "La", "La", "La", "La", "La", "La", "La", "La", "O", "O", "O", "O", "O", "O", "O", "O", "O", "O", "O", "O", "O", "O", "O", "O", "In", "In", "In", "In", "Sn", "Sn", "Sn", "Sn", "Sn", "Sn", "Sn", "Sn", "Sn", "Sn", "Sn", "Sn", "Sn", "Sn", "Sn", "Sn", "Sn", "Sn", "Sn", "Sn", "Sn", "Sn", "Sn", "Sn", "Sn", "Sn", "Sn", "Sn", "Sn", "Sn", "Sn", "Sn", "Sn", "Sn", "Sn", "Sn", "Sn", "Sn", "Sn", "Sn", "Sn", "Sn", "Sn", "Sn", "Sn", "Sn", "Sn", "Sn", "Sn", "Sn", "Sn", "Sn", "Sn", "Sn", "Sn", "Sn"], "positions_angstrom": [[-13.618, 3.73, 5.789], [-7.9, 3.73, 5.789], [-2.183, 3.73, 5.789], [-19.336, 3.73, 5.789], [-14.033, 2.696, 7.614], [-8.315, 2.696, 7.614], [-2.597, 2.696, 7.614], [-19.75, 2.696, 7.614], [-15.114, 4.928, 6.156], [-9.397, 4.928, 6.156], [-3.679, 4.928, 6.156], [-20.832, 4.928, 6.156], [-14.24, 0.349, 7.884], [-8.523, 0.349, 7.884], [-2.805, 0.349, 7.884], [-19.958, 0.349, 7.884], [-16.669, 3.444, 7.538], [-10.951, 3.444, 7.538], [-5.233, 3.444, 7.538], [-22.386, 3.444, 7.538], [-11.9, 2.926, 5.5], [-6.182, 2.926, 5.5], [-0.464, 2.926, 5.5], [-17.617, 2.926, 5.5], [-12.118, 5.474, 7.747], [-6.4, 5.474, 7.747], [-0.682, 5.474, 7.747], [-17.835, 5.474, 7.747], [-15.413, 4.758, 9.297], [-9.696, 4.758, 9.297], [-3.978, 4.758, 9.297], [-21.131, 4.758, 9.297], [-16.034, 1.79, 9.297], [-10.316, 1.79, 9.297], [-4.599, 1.79, 9.297], [-21.752, 1.79, 9.297], [-14.26, 2.978, 9.793], [-8.611, 2.952, 9.842], [-2.887, 2.969, 9.878], [-20.052, 2.974, 9.874], [-17.135, -0.012, 9.758], [-11.419, -0.002, 9.756], [-5.692, -0.014, 9.778], [0.023, -0.015, 9.789], [-13.191, 1.158, 10.22], [-7.458, 1.163, 10.235], [-1.737, 1.168, 10.327], [-18.892, 1.177, 10.258], [-12.582, 4.18, 10.361], [-6.906, 4.18, 10.384], [-1.18, 4.195, 10.462], [-18.339, 4.195, 10.364], [-14.109, 5.541, 11.85], [-8.509, 5.515, 11.795], [-2.674, 5.515, 11.97], [-19.74, 5.557, 11.916], [-11.584, 2.656, 11.892], [-5.848, 2.66, 11.846], [-0.078, 2.633, 11.892], [-17.095, 2.678, 11.7], [-14.916, 3.286, 11.812], [-9.405, 3.312, 11.812], [-3.654, 3.353, 11.858], [-20.764, 3.386, 11.88], [-16.434, 0.228, 11.832], [-10.81, 0.268, 11.832], [-4.979, 0.275, 11.863], [-22.055, 0.301, 11.834], [-12.542, 4.23, 13.516], [-6.927, 4.17, 13.457], [-0.983, 4.123, 13.572], [-18.129, 4.249, 13.412], [-12.977, 1.099, 13.521], [-7.357, 1.118, 13.341], [-1.435, 1.035, 13.573], [-18.446, 1.395, 13.45], [-16.882, 5.92, 13.98], [-11.197, 5.849, 13.932], [-5.67, 5.833, 13.824], [0.346, 5.773, 13.845], [-5.021, 3.572, 16.539], [-7.9, 3.918, 15.354], [-11.135, 3.527, 16.494], [-13.798, 3.938, 15.223], [-18.782, 2.885, 14.847], [-21.558, 3.33, 16.479], [-24.482, 3.868, 15.599], [-4.668, 0.641, 16.324], [-8.539, 1.006, 15.102], [-11.342, 0.589, 16.937], [-14.276, 1.002, 15.191], [-17.801, -0.495, 16.889], [-20.839, 0.346, 16.131], [-24.684, 0.964, 15.714], [-2.898, 0.607, 19.014], [-6.19, 0.615, 18.942], [-9.198, 0.623, 18.949], [-13.088, 0.657, 19.197], [-16.071, 0.75, 19.002], [-19.474, 0.608, 19.154], [-22.601, 0.506, 18.654], [-3.271, 3.561, 19.01], [-6.682, 3.585, 19.044], [-9.792, 3.586, 19.107], [-13.358, 3.625, 18.827], [-16.507, 3.631, 18.975], [-19.749, 3.54, 18.937], [-23.045, 3.476, 19.087], [-4.445, 3.573, 21.874], [-7.712, 3.573, 21.874], [-10.979, 3.573, 21.874], [-14.246, 3.573, 21.874], [-17.514, 3.573, 21.874], [-20.781, 3.573, 21.874], [-24.048, 3.573, 21.874], [-5.261, 0.606, 21.874], [-8.529, 0.606, 21.874], [-11.796, 0.606, 21.874], [-15.063, 0.606, 21.874], [-18.33, 0.606, 21.874], [-21.598, 0.606, 21.874], [-24.865, 0.606, 21.874], [-2.811, 0.606, 24.808], [-6.078, 0.606, 24.808], [-9.345, 0.606, 24.808], [-12.613, 0.606, 24.808], [-15.88, 0.606, 24.808], [-19.147, 0.606, 24.808], [-22.414, 0.606, 24.808], [-3.628, 3.573, 24.808], [-6.895, 3.573, 24.808], [-10.162, 3.573, 24.808], [-13.43, 3.573, 24.808], [-16.697, 3.573, 24.808], [-19.964, 3.573, 24.808], [-23.231, 3.573, 24.808]]}, "notes_on_the_results": {"warnings": ["The first layer's atoms have moved sideways against one another by 0.7 Å in rms, so that layer has turned or rearranged under the rest of the film, and the results are for that structure.", "The first layer has been pulled out of shape. For 2 of its 14 Sn, the nearest atom of the film's other layers is 4.19 to 4.25 Å away, against 3.05 Å as it was laid. Parting the film just behind that layer wasn't calculated.", "The film wasn't laid on the reconstruction whose surface energy is given, but on a costlier one. On the lower one its height, its structure and any barrier could differ a good deal."], "why_null": "Values of work_of_adhesion_J_per_m2, work_to_part_J_per_m2, work_to_part_before_sides_relax_J_per_m2, work_to_part_by_PET_MAD_J_per_m2, given_back_as_sides_relax_J_per_m2 and contact_angle_degrees that aren't known to be sound are left out."}, "run_times": ["search of a film's placings with PET-MAD (136 atoms): 182 s on 16 vCPUs (AMD EPYC).", "r²SCAN+rVV10 relaxation of a slab, 7 runs (56 to 136 atoms): 36 to 1,150 s each on 16 vCPUs (AMD EPYC, Intel Xeon).", "r²SCAN+rVV10 levels of a slab (136 atoms): 85 s on 16 vCPUs (AMD EPYC)."]}